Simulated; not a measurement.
{"formula": "GaN", "crystal": "GaN", "space_group": "P6_3mc", "property": "how much a point defect lowers the lattice thermal conductivity", "of": {"defect": "W on Ga's site", "site": "2b (0.3333, 0.6667, 0)", "charge": 3, "unpaired_electrons": 0, "guest's_distance_from_that_site_in_r²SCAN_Å": 0.03, "masses_amu": {"W": 183.8, "Ga": 69.7}, "1e20_per_cm3_as_percent_of_the_atoms": 0.11}, "series": ["Defects on Ga's site in GaN, at a charge of +3, as scatterers of heat", "W on Ga's site in GaN, at each charge, as a scatterer of heat", "W on Ga's site in different crystals, at a charge of +3, as a scatterer of heat"], "method": {"programs": "VASP 6.6.1 for the forces, phono3py 4.13 for three-phonon scattering and the Boltzmann equation, FourPhonon 1.3 for four-phonon scattering, and our own scripts for the sum over the three lowest branches, isotope scattering (by Tamura's formula), relaxations, force constants and T-matrix", "steps": ["The defect's spin and starting structure were taken from a separate search of ours in VASP, among several structures. By that search's energies in r²SCAN, set against HSE06's band edges, this is its stable charge for Fermi levels from 0 to 1.51 eV above the valence-band top, in a gap of 3.21 eV.", "It was relaxed in r²SCAN in supercells of 72 and 192 sites, and from r²SCAN's structure in HSE06 and in PBEsol in 72, each at that method's own lattice constants, in a uniform background charge. Since one k-point can distort a defect in the small supercell, r²SCAN relaxed it there with 3 symmetric ones, and the force that one alone then leaves was taken out of the other two methods' relaxations. Its distances and stretching constants are given for the large supercell in r²SCAN, and for the small one in the other two.", "In each of those, force constants were calculated for the guest and its first neighbours, and for any far-moved or spin-bearing atoms and their neighbours, by moves of ±0.02 Å, with symmetry used for equivalent atoms. In r²SCAN's small supercell that was done for the nearest 18 atoms, out to about the second neighbours, and every method takes the outer ones' part from there. HSE06 and PBEsol take the change from the small supercell to the large one from r²SCAN. Further out, to about 9 Å, the change in the force constants comes from the defect's strain and the pure crystal's third-order constants.", "Each phonon's rate of scattering is the T-matrix's, which holds to all orders for one defect in an endless crystal (after Mingo and others, 2010). It's averaged over the defect's orientations, multiplied by the concentration, and added to the phonon's other rates. A rate that is given for a frequency is a weighted mean over the phonons within about 12% of it, each scaled to it as the fourth power (or within about 20% and as the square, for the pure crystal's). So near a sharp resonance it can be far from the rate at that very frequency. Mass and bonds interfere, so their separate parts don't add up to the whole. A resonance here is a frequency at which one scattering channel's phase shift rises through an odd multiple of π/2, where that channel scatters as strongly as it can. It may be sharp or very broad, and is counted only if the shift goes on by at least 0.1π before it falls back. The shifts are found with the crystal's spectrum smoothed over about 0.2% of its highest frequency, so a resonance that needs a sharper feature of that spectrum, such as a flat band's edge, isn't counted. In 200 tests on coarser grids of frequencies and wavevectors, 96% gave the same result within 3%. In the others the lowest resonance moved by up to 60%, or was found on only one grid.", "The pure crystal was relaxed in each method, at 0 K and with no thermal expansion. HSE06's was relaxed in r²SCAN with the hybrid's change in the forces and stress added, as found in a supercell of 72 atoms.", "Its harmonic force constants come from moving each atom by ±0.02 Å, in r²SCAN in a supercell of 192 atoms. HSE06's and PBEsol's are those, plus the method's own difference from r²SCAN in 72 atoms. Each supercell has one k-point, away from Γ, and a cutoff of 420 eV. The dipoles' long-range part has VASP's Born charges in PBEsol, and the electronic permittivity in r²SCAN from our DFT code. It's multiplied by 1.05 in HSE06 and 0.91 in PBEsol, as fitted to their distant force constants.", "Its third- and fourth-order constants were fitted to the forces in small, randomly shaken supercells, in r²SCAN and in PBEsol. HSE06 has no fit of its own. It takes r²SCAN's, with the third order multiplied by 0.99, the ratio of the two methods' cubic forces in one shaken supercell.", "The conductivity is the lattice's alone, with three-phonon, four-phonon and natural isotope scattering, and is a mean over directions unless one is named. Relaxation times were summed over a mesh of 10,935 wavevectors, except in the three lowest branches, which our own script summed over 6,000 distinct ones that crowd towards Γ. There the three- and four-phonon rates are interpolated, with the three-phonon ones near Γ calculated on meshes two and four times as fine. For longer waves than were calculated, both are taken to fall as the square of the frequency. What the full solution of the Boltzmann equation adds to the relaxation times' result was taken from a mesh of 2,025 wavevectors, and the tunnelling between branches was added."], "known_error": "This method missed our pass mark against measurements at 300 K. For 11 impurities that give few free carriers, r²SCAN's added thermal resistivity is typically off by a factor of 1.6, either way, where the mark was 1.5. The worst three are off by 2.5 to 3, and the conductivity itself typically by 22%. Of 21 pairs of their samples that differ clearly, 15 are in the right order. A twelfth impurity gave no result. It's much worse for dopants that give free carriers. For five in Si, 3C-SiC and GaN, the measured added resistivity is typically four times r²SCAN's, and can be far more, probably because the carriers' own scattering is left out. So these values aren't those of a crystal with that many free carriers. The change in the force constants is cut off beyond the nearest atoms, in every method alike. Against r²SCAN's own forces for a frozen sound wave, on ten dopants, that put the bonds' part of the scattering off by about 10% in the middle of the acoustic band, and by a typical factor of 1.5 (2.7 at worst) at the lowest frequencies tested, either way. Against published calculations of 12 defects, r²SCAN's added resistivity is within 40% for nine. For three shallow dopants it's about two to four times smaller than theirs, which we haven't explained."}, "results": {"r²SCAN": {"mean_conductivity_at_300_K_without_free_carriers_W_per_m_K": {"pure": 236, "1e17 per cm³": 235, "1e18 per cm³": 227, "1e19 per cm³": 179, "1e20 per cm³": 85.4, "1e21 per cm³": 29.2}, "defects_per_cm3_that_lower_it_by": {"a tenth": 3e+18, "half": 4.4e+19}, "with_1e20_defects_per_cm3": {"fall_at_300_K_percent": 64, "added_thermal_resistivity_at_300_K_m_K_per_kW": 7.5, "conductivity_at_300_K_with_part_of_the_scattering_W_per_m_K": {"the change of mass alone": 112, "the change of the bonds alone": 125}, "other_conductivities_W_per_m_K": {"across c, at 300 K": {"pure": 234, "with_defects": 86.1}, "along c, at 300 K": {"pure": 241, "with_defects": 84.1}, "at 200 K": {"pure": 388, "with_defects": 120}, "at 400 K": {"pure": 169, "with_defects": 68.4}, "at 600 K": {"pure": 106, "with_defects": 50.6}, "with boundaries that limit free paths to 20 nm, at 300 K": {"pure": 21.3, "with_defects": 13.7}, "with boundaries that limit free paths to 100 nm, at 300 K": {"pure": 61.5, "with_defects": 25.7}, "with boundaries that limit free paths to 1000 nm, at 300 K": {"pure": 147, "with_defects": 45.7}}, "below_which_half_of_the_heat_is_carried_by_relaxation_times_at_300_K": {"frequency_THz": {"pure": 3.5}, "free_path_nm": {"pure": 350}}, "mean_scattering_rates_of_phonons_at_300_K_per_ns": {"1 THz": {"by_the_defects": 0.19, "by_their_mass_alone": 0.14, "by_their_bonds_alone": 0.056, "in_the_pure_crystal": 1.3}, "1.5 THz": {"by_the_defects": 1.1, "by_their_mass_alone": 0.86, "by_their_bonds_alone": 0.3, "in_the_pure_crystal": 2.2}, "2 THz": {"by_the_defects": 4.0, "by_their_mass_alone": 3.9, "by_their_bonds_alone": 1.0, "in_the_pure_crystal": 3.9}, "3 THz": {"by_the_defects": 38, "by_their_mass_alone": 73, "by_their_bonds_alone": 6.3, "in_the_pure_crystal": 12}, "4 THz": {"by_the_defects": 100, "by_their_mass_alone": 81, "by_their_bonds_alone": 33, "in_the_pure_crystal": 30}, "6 THz": {"by_the_defects": 100, "by_their_mass_alone": 32, "by_their_bonds_alone": 84, "in_the_pure_crystal": 27}}}, "lowest_resonance": {"frequency_THz": 3.8}, "the_guest's_neighbours": [{"to": "4 N", "distance_Å": 1.88, "stretching_constant_eV_per_Å2": 23.2}], "Ga's_neighbours_in_the_pure_crystal": [{"to": "4 N", "distance_Å": 1.95, "stretching_constant_eV_per_Å2": 8.2}], "principal_stiffnesses_against_moving_that_atom_alone_eV_per_Å2": {"W": [45.4, 49.1, 49.1], "Ga in the pure crystal": [18.7, 19.2, 19.2]}}, "HSE06": {"mean_conductivity_at_300_K_without_free_carriers_W_per_m_K": {"pure": 234, "1e17 per cm³": 234, "1e18 per cm³": 226, "1e19 per cm³": 179, "1e20 per cm³": 86.9, "1e21 per cm³": 30.3}, "defects_per_cm3_that_lower_it_by": {"a tenth": 3.1e+18, "half": 4.6e+19}, "with_1e20_defects_per_cm3": {"fall_at_300_K_percent": 63, "added_thermal_resistivity_at_300_K_m_K_per_kW": 7.2, "conductivity_at_300_K_with_part_of_the_scattering_W_per_m_K": {"the change of mass alone": 113, "the change of the bonds alone": 126}, "other_conductivities_W_per_m_K": {"across c, at 300 K": {"pure": 235, "with_defects": 87.9}, "along c, at 300 K": {"pure": 234, "with_defects": 84.8}, "at 200 K": {"pure": 390, "with_defects": 122}, "at 400 K": {"pure": 167, "with_defects": 69.3}, "at 600 K": {"pure": 104, "with_defects": 50.9}, "with boundaries that limit free paths to 20 nm, at 300 K": {"pure": 21.5, "with_defects": 13.7}, "with boundaries that limit free paths to 100 nm, at 300 K": {"pure": 60.9, "with_defects": 25.4}, "with boundaries that limit free paths to 1000 nm, at 300 K": {"pure": 144, "with_defects": 45.1}}, "below_which_half_of_the_heat_is_carried_by_relaxation_times_at_300_K": {"frequency_THz": {"pure": 3.4}, "free_path_nm": {"pure": 370}}, "mean_scattering_rates_of_phonons_at_300_K_per_ns": {"1 THz": {"by_the_defects": 0.19, "by_their_mass_alone": 0.13, "by_their_bonds_alone": 0.06, "in_the_pure_crystal": 1.2}, "1.5 THz": {"by_the_defects": 1.1, "by_their_mass_alone": 0.82, "by_their_bonds_alone": 0.32, "in_the_pure_crystal": 2.1}, "2 THz": {"by_the_defects": 4.1, "by_their_mass_alone": 3.6, "by_their_bonds_alone": 1.1, "in_the_pure_crystal": 3.9}, "3 THz": {"by_the_defects": 39, "by_their_mass_alone": 66, "by_their_bonds_alone": 6.6, "in_the_pure_crystal": 12}, "4 THz": {"by_the_defects": 110, "by_their_mass_alone": 90, "by_their_bonds_alone": 33, "in_the_pure_crystal": 30}, "6 THz": {"by_the_defects": 110, "by_their_mass_alone": 33, "by_their_bonds_alone": 89, "in_the_pure_crystal": 29}}}, "lowest_resonance": {"frequency_THz": 3.9}, "the_guest's_neighbours": [{"to": "4 N", "distance_Å": 1.87, "stretching_constant_eV_per_Å2": 23.9}], "Ga's_neighbours_in_the_pure_crystal": [{"to": "3 N", "distance_Å": 1.94, "stretching_constant_eV_per_Å2": 8.1}, {"to": "1 N", "distance_Å": 1.95, "stretching_constant_eV_per_Å2": 7.6}], "principal_stiffnesses_against_moving_that_atom_alone_eV_per_Å2": {"W": [47.3, 51.3, 51.3], "Ga in the pure crystal": [18.4, 19.4, 19.4]}}, "PBEsol": {"mean_conductivity_at_300_K_without_free_carriers_W_per_m_K": {"pure": 221, "1e17 per cm³": 220, "1e18 per cm³": 213, "1e19 per cm³": 169, "1e20 per cm³": 81.3, "1e21 per cm³": 28.1}, "defects_per_cm3_that_lower_it_by": {"a tenth": 3.1e+18, "half": 4.6e+19}, "with_1e20_defects_per_cm3": {"fall_at_300_K_percent": 63, "added_thermal_resistivity_at_300_K_m_K_per_kW": 7.8, "conductivity_at_300_K_with_part_of_the_scattering_W_per_m_K": {"the change of mass alone": 107, "the change of the bonds alone": 118}, "other_conductivities_W_per_m_K": {"across c, at 300 K": {"pure": 220, "with_defects": 82.1}, "along c, at 300 K": {"pure": 223, "with_defects": 79.9}, "at 200 K": {"pure": 367, "with_defects": 114}, "at 400 K": {"pure": 157, "with_defects": 64.9}, "at 600 K": {"pure": 97.0, "with_defects": 47.6}, "with boundaries that limit free paths to 20 nm, at 300 K": {"pure": 20.6, "with_defects": 13.3}, "with boundaries that limit free paths to 100 nm, at 300 K": {"pure": 58.6, "with_defects": 24.7}, "with boundaries that limit free paths to 1000 nm, at 300 K": {"pure": 138, "with_defects": 43.5}}, "below_which_half_of_the_heat_is_carried_by_relaxation_times_at_300_K": {"frequency_THz": {"pure": 3.4}, "free_path_nm": {"pure": 350}}, "mean_scattering_rates_of_phonons_at_300_K_per_ns": {"1 THz": {"by_the_defects": 0.21, "by_their_mass_alone": 0.15, "by_their_bonds_alone": 0.069, "in_the_pure_crystal": 1.3}, "1.5 THz": {"by_the_defects": 1.2, "by_their_mass_alone": 0.95, "by_their_bonds_alone": 0.36, "in_the_pure_crystal": 2.4}, "2 THz": {"by_the_defects": 4.7, "by_their_mass_alone": 4.4, "by_their_bonds_alone": 1.3, "in_the_pure_crystal": 4.1}, "3 THz": {"by_the_defects": 50, "by_their_mass_alone": 88, "by_their_bonds_alone": 7.7, "in_the_pure_crystal": 13}, "4 THz": {"by_the_defects": 100, "by_their_mass_alone": 64, "by_their_bonds_alone": 45, "in_the_pure_crystal": 33}, "6 THz": {"by_the_defects": 100, "by_their_mass_alone": 31, "by_their_bonds_alone": 82, "in_the_pure_crystal": 29}}}, "lowest_resonance": {"frequency_THz": 3.6}, "the_guest's_neighbours": [{"to": "4 N", "distance_Å": 1.89, "stretching_constant_eV_per_Å2": 23.0}], "Ga's_neighbours_in_the_pure_crystal": [{"to": "4 N", "distance_Å": 1.95, "stretching_constant_eV_per_Å2": 7.9}], "principal_stiffnesses_against_moving_that_atom_alone_eV_per_Å2": {"W": [43.7, 47.5, 47.5], "Ga in the pure crystal": [17.7, 18.4, 18.4]}}}, "agreement": "At 300 K, 1e20 of these defects per cm³ lower the mean conductivity by 64% in r²SCAN, 63% in HSE06 and 63% in PBEsol. So the methods agree closely on the added resistivity, whose largest value is 1.07 times the smallest. Beside that of the Ga that it replaces, the guest's mean stiffness is 151% higher in r²SCAN, 162% higher in HSE06 and 154% higher in PBEsol. In every method the changes of mass and of the bonds scatter about equally. The lowest resonance is at 3.8 THz in r²SCAN, 3.9 THz in HSE06 and 3.6 THz in PBEsol.", "structure": {"host": {"cell_in_Å": {"r²SCAN": {"a": 3.189, "c": 5.193}, "HSE06": {"a": 3.184, "c": 5.18}, "PBEsol": {"a": 3.181, "c": 5.182}}, "sites_in_r²SCAN": [["Ga", "2b", 0.3333, 0.6667, 0.0], ["N", "2b", 0.3333, 0.6667, 0.3768]], "starting_structure": "a calculated one from the Materials Project"}, "the_guest's_place_in_r²SCAN_as_fractions_of_the_cell": [0.333, 0.666, 0.994], "nearby_atoms_in_r²SCAN_in_Å_from_the_guest_with_x_along_a_and_y_in_the_plane_of_a_and_b": [["W", 0.0, 0.0, 0.0], ["N", 0.0, 0.0, 1.88], ["N", 1.55, -0.89, -0.59], ["N", 0.01, 1.79, -0.59], ["N", -1.55, -0.89, -0.59], ["N", 0.0, 0.0, -3.19], ["Ga", 1.62, -0.93, -2.68], ["Ga", -1.62, -0.93, -2.68], ["Ga", 0.0, 1.86, -2.68], ["Ga", -3.27, 0.04, 0.06], ["Ga", -1.6, -2.85, 0.06], ["Ga", -1.67, 2.82, 0.06], ["Ga", 1.61, -2.86, 0.06], ["Ga", 3.28, 0.04, 0.06], ["Ga", 1.67, 2.82, 0.06], ["Ga", 1.68, -0.97, 2.67], ["Ga", 0.0, 1.94, 2.67], ["Ga", -1.68, -0.97, 2.67]]}, "notes": {"on all the methods": ["These values are for this defect alone, spread at random, with no clusters or precipitates. The higher concentrations may be far more than the crystal can dissolve.", "A charged defect comes with free carriers or with other defects that balance its charge, and their own scattering is left out, as is any heat that carriers conduct. For a shallow dopant, the free carriers can scatter more than the dopant does.", "The charge's pull on the ions is included only within the supercell. In 16 tests in r²SCAN, carrying it on to 11 Å by Coulomb's law typically raised the added resistivity by about 10% (from −4 to +21%), so it's probably a little low here, unless other charges screen that pull. The rates at the lowest frequencies typically rose by half, and at most nearly threefold, while some others fell. In 56 more tests it moved the lowest resonance by over 10% in about a tenth, and at most by a factor of two.", "Spin–orbit coupling is left out.", "In r²SCAN, the added resistivity at 1e20 per cm³ changes by 1.9% without the finest mesh of wavevectors, by relaxation times, and by 0.93% if the second neighbours' own force constants come from the strain alone.", "In the small supercell, one k-point leaves a force of up to 0.20 eV/Å in r²SCAN on the structure that was relaxed with several. So the defect feels its periodic images strongly there, and the other methods' differences from r²SCAN are less sure.", "The pure crystal's own force constants and scattering rates were calculated once beforehand, in 599 core-hours, which the runs below leave out.", "VASP prints its BRMIX warning once in a charged cell's first, rough run, since that starts from neutral atoms' density. That one is harmless."]}, "run_times": ["r²SCAN relaxation in VASP, 3 runs (72 to 192 atoms): 904 to 2,203 s each on 32 vCPUs (AMD EPYC, Intel Xeon).", "r²SCAN relaxation in VASP (72 atoms): 115 s on 16 vCPUs (AMD EPYC).", "r²SCAN force constants in VASP, 2 runs (72 atoms): 2,099 to 2,339 s each on 16 vCPUs (AMD EPYC).", "the change in the force constants, and the supercell's stability, 4 runs: 1 to 2 s each on 4 vCPUs (AMD EPYC, Intel Xeon).", "r²SCAN force constants in VASP, 3 runs (192 atoms): 2,354 to 3,937 s each on 32 vCPUs (AMD EPYC, Intel Xeon).", "the T-matrix, and the Boltzmann equation in phono3py, 3 runs: 173 to 310 s each on 16 vCPUs (Intel Xeon).", "the scattering's phase shifts, for any resonances, 3 runs: 65 to 93 s each on 16 vCPUs (AMD EPYC, Intel Xeon).", "HSE06 relaxation in VASP (72 atoms): 893 s on 32 vCPUs (AMD EPYC).", "HSE06 force constants in VASP, 3 runs (72 atoms): 1,124 to 1,772 s each on 32 vCPUs (AMD EPYC, Intel Xeon).", "PBEsol relaxation in VASP (72 atoms): 204 s on 16 vCPUs (AMD EPYC).", "PBEsol force constants in VASP (72 atoms): 932 s on 16 vCPUs (AMD EPYC)."]}